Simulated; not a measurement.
{"material": "amorphous Si₉₃La₇ oxynitride with 80% N", "family": "silicate glasses and oxynitrides", "design": {"base": "Si", "second": "La", "second_percent": 7, "third": null, "third_percent": 0, "fourth": null, "fourth_percent": 0, "nitrogen": 80}, "nominal_atomic_percent": {"La": 2.91, "N": 46.72, "O": 11.68, "Si": 38.69}, "method": "One cell of this glass, which learned potentials quenched from the melt and DFT then relaxed. One cell's values scatter about the glass's. Springs kept the hot anions from pairing. So fast a quench leaves more disorder than a real glass has, and the composition may really crystallise or unmix. VASP then calculated the cells in r²SCAN+rVV10 at one k-point, without spin. A cell counts as relaxed if no force is over 0.15 eV/Å. A learned potential proposes how the ions follow a strain or a field, and directions in which it slides are pinned. That can leave one cell's modulus a fifth too high. The moduli are Voigt's averages, an upper bound. Neighbours are counted within 1.32 times the cation's usual distance to its three nearest anions, and their means are over the cations. The mean bond length averages each kind of bond's median. The formation energy is from the elements' crystals and molecules, whose runs had their own cutoff and k-meshes, with no correction. The electrons' responses are plain r²SCAN's. The spectrum is of independent electrons on a finer mesh, with the empty bands raised by HSE06's shift. Tauc's line is fitted where α is 30,000 to 200,000 per cm, and no gap is given where it ends well below the cells' lowest transitions. The index is at 633 nm, from ε∞ in a finite field, with that spectrum's dispersion.", "check_against_measurements": {"summary": "Against measurements on dense films and bulk glasses of oxides and oxynitrides, this method's mean error, and its root-mean-square error in a change, were: density 1% low and 5% (45 cases); Young's modulus 18% low and 21% (29 cases); index 1% high and 3% (34 cases); dielectric constant κ 3% low and 37% (76 cases); Tauc gap 13% low and 23% (31 cases, and 1 with no value). Over amorphous materials of all sorts, they were 1% high and 2% for 50 bond lengths, and 1% high and 13% for 53 coordination numbers. No formation energy or thermal conductivity was compared.", "properties": {"density": {"bar": "met", "least_change_taken_as_resolved": "12%"}, "Young's modulus": {"bar": "missed, with an error in a change of 21% (23% among films), against a bar of 11% and 64% for predicting no change", "least_change_taken_as_resolved": "26%"}, "refractive index": {"bar": "missed, with an error in a change of 4.1% among films, against a bar of 3.5% and 19% for predicting no change", "least_change_taken_as_resolved": "7%"}, "dielectric constant κ": {"bar": "missed, with an error in a change of 37% (45% among films), against a bar of 15% and 90% for predicting no change", "least_change_taken_as_resolved": "45%"}, "Tauc gap": {"bar": "missed, with an error in a change of 23%, against a bar of 9% and 39% for predicting no change", "least_change_taken_as_resolved": "26%"}, "mean bond length": {"bar": "missed, with an error in a change of 2.7% among films, against a bar of 2% and 22% for predicting no change", "least_change_taken_as_resolved": "4%"}, "mean coordination number": {"bar": "missed, with an error in a change of 13% (15% among films), against a bar of 10% and 69% for predicting no change", "least_change_taken_as_resolved": "17%"}}}, "atoms_in_the_cell": {"La": 3, "N": 45, "O": 11, "Si": 37}, "density_g_per_cm3": 3.336, "youngs_modulus_gpa": 215.368, "mean_coordination": 4.225, "mean_bond_length_angstrom": 1.824, "formation_energy_ev_per_atom": -1.493, "static_dielectric_constant": 8.805, "refractive_index": 1.975, "tauc_gap_ev": 4.943, "bulk_modulus_gpa": 141.518, "shear_modulus_gpa": 86.399, "electronic_dielectric_constant": 3.803, "hse06_gap_between_levels_at_gamma_ev": 4.426, "failures": [], "structure_from_the_learned_potential": {"cubic_cell_side_angstrom": 10.402, "positions_angstrom": {"La": [[1.708, 3.536, 5.614], [7.223, 3.379, 1.316], [8.127, 9.474, 8.427]], "N": [[8.094, 1.969, 5.055], [1.565, 8.148, 1.448], [1.83, 0.09, 2.948], [1.107, 2.495, 7.897], [1.978, 6.621, 9.697], [9.864, 0.026, 4.114], [9.068, 4.649, 2.349], [3.371, 2.637, 1.838], [4.912, 1.789, 10.186], [10.247, 5.028, 8.812], [7.214, 6.535, 1.717], [8.401, 6.199, 6.952], [7.492, 0.28, 0.113], [2.446, 4.875, 7.524], [3.807, 1.45, 7.821], [5.946, 2.714, 3.231], [7.424, 5.367, 9.466], [4.094, 9.126, 3.906], [9.795, 3.939, 6.065], [7.738, 3.472, 7.581], [4.665, 6.617, 8.676], [6.414, 0.122, 4.259], [9.511, 7.128, 0.229], [1.277, 10.2, 7.817], [2.734, 3.559, 9.79], [10.167, 9.837, 1.14], [9.39, 1.121, 6.912], [5.192, 3.87, 8.398], [2.265, 7.481, 7.122], [9.509, 7.693, 3.023], [3.536, 4.014, 4.126], [2.741, 5.478, 1.801], [9.139, 2.114, 1.459], [0.519, 2.658, 3.604], [3.014, 6.723, 4.581], [4.964, 6.312, 3.212], [6.349, 10.134, 7.008], [8.375, 9.181, 5.6], [4.391, 7.551, 0.8], [5.067, 9.636, 9.283], [5.991, 7.729, 5.376], [1.983, 0.861, 5.337], [0.617, 8.41, 5.551], [4.962, 0.132, 1.581], [8.16, 5.993, 4.548]], "O": [[10.321, 7.938, 8.328], [5.325, 5.109, 0.548], [5.702, 2.511, 5.945], [2.447, 0.377, 0.419], [6.811, 7.831, 9.86], [9.734, 0.834, 9.439], [4.08, 1.147, 3.873], [0.575, 5.888, 5.205], [3.673, 9.77, 6.683], [6.002, 5.134, 6.177], [0.859, 3.694, 1.129]], "Si": [[1.687, 7.049, 5.547], [2.45, 3.877, 1.057], [8.771, 2.712, 6.444], [5.612, 5.252, 9.295], [10.119, 3.291, 2.243], [9.413, 5.488, 5.65], [1.451, 3.992, 8.593], [6.127, 3.697, 6.972], [8.873, 0.485, 5.394], [4.553, 7.534, 4.38], [3.748, 1.244, 0.946], [9.102, 0.714, 0.592], [7.032, 6.338, 5.782], [4.064, 2.709, 8.99], [8.559, 4.935, 8.168], [1.491, 9.884, 1.408], [2.55, 0.601, 6.973], [4.254, 2.798, 3.284], [2.673, 6.965, 0.861], [5.116, 7.979, 9.689], [4.833, 10.374, 7.697], [2.932, 6.329, 8.212], [3.436, 5.501, 3.408], [10.193, 8.145, 1.497], [7.843, 6.681, 0.131], [5.836, 0.324, 0.082], [0.216, 1.134, 8.116], [2.914, 10.345, 4.213], [8.531, 6.142, 2.898], [5.129, 10.324, 3.219], [1.004, 8.617, 7.271], [0.249, 6.622, 9.37], [9.703, 8.735, 4.464], [6.656, 9.343, 5.542], [6.5, 1.895, 4.602], [5.474, 6.43, 1.633], [0.771, 1.066, 3.894]]}}, "structure_relaxed_by_dft": {"cubic_cell_side_angstrom": 10.403, "positions_angstrom": {"La": [[1.707, 3.547, 5.6], [7.201, 3.376, 1.276], [8.129, 9.489, 8.412]], "N": [[8.103, 1.963, 5.061], [1.559, 8.15, 1.45], [1.836, 0.094, 2.948], [1.127, 2.482, 7.894], [1.981, 6.63, 9.698], [9.862, 0.019, 4.107], [9.061, 4.649, 2.342], [3.379, 2.637, 1.843], [4.922, 1.795, 10.19], [10.25, 5.022, 8.833], [7.212, 6.543, 1.718], [8.403, 6.189, 6.958], [7.495, 0.285, 0.109], [2.441, 4.871, 7.529], [3.81, 1.457, 7.82], [5.962, 2.717, 3.218], [7.422, 5.366, 9.468], [4.094, 9.129, 3.918], [9.793, 3.943, 6.079], [7.739, 3.459, 7.593], [4.665, 6.621, 8.674], [6.425, 0.118, 4.25], [9.51, 7.133, 0.224], [1.273, 10.2, 7.822], [2.736, 3.554, 9.802], [10.169, 9.846, 1.141], [9.395, 1.115, 6.918], [5.196, 3.869, 8.402], [2.267, 7.48, 7.122], [9.495, 7.694, 3.019], [3.548, 4.012, 4.132], [2.745, 5.476, 1.799], [9.12, 2.123, 1.47], [0.515, 2.658, 3.609], [3.013, 6.713, 4.589], [4.968, 6.32, 3.214], [6.347, 10.145, 6.999], [8.377, 9.178, 5.611], [4.385, 7.557, 0.797], [5.074, 9.638, 9.276], [5.991, 7.73, 5.385], [1.982, 0.869, 5.334], [0.618, 8.402, 5.548], [4.97, 0.137, 1.581], [8.155, 5.993, 4.546]], "O": [[10.317, 7.935, 8.32], [5.323, 5.119, 0.546], [5.712, 2.51, 5.933], [2.45, 0.375, 0.412], [6.81, 7.827, 9.865], [9.731, 0.862, 9.451], [4.092, 1.153, 3.874], [0.571, 5.886, 5.198], [3.665, 9.774, 6.69], [6.012, 5.132, 6.187], [0.859, 3.681, 1.142]], "Si": [[1.686, 7.044, 5.552], [2.449, 3.874, 1.066], [8.774, 2.709, 6.451], [5.613, 5.257, 9.29], [10.107, 3.291, 2.251], [9.407, 5.486, 5.65], [1.455, 3.983, 8.599], [6.129, 3.689, 6.974], [8.88, 0.479, 5.394], [4.548, 7.533, 4.39], [3.749, 1.246, 0.947], [9.097, 0.721, 0.603], [7.035, 6.34, 5.787], [4.065, 2.711, 8.995], [8.569, 4.923, 8.177], [1.492, 9.888, 1.409], [2.54, 0.617, 6.977], [4.272, 2.803, 3.282], [2.671, 6.967, 0.864], [5.114, 7.982, 9.687], [4.833, 10.381, 7.694], [2.932, 6.328, 8.209], [3.444, 5.497, 3.409], [10.189, 8.152, 1.499], [7.846, 6.677, 0.134], [5.836, 0.325, 0.079], [0.218, 1.134, 8.126], [2.917, 10.355, 4.219], [8.525, 6.137, 2.896], [5.137, 10.318, 3.218], [1.01, 8.618, 7.266], [0.254, 6.626, 9.373], [9.702, 8.733, 4.463], [6.657, 9.348, 5.54], [6.519, 1.898, 4.586], [5.471, 6.443, 1.634], [0.765, 1.063, 3.886]]}}, "run_times": ["melt and quench on the learned potential PET-MAD-S 1.6 (with VASP's single points, to correct its pressure), 6 runs (96 to 103 atoms): 6,103 to 8,327 s each on 4 vCPUs (AMD EPYC).", "r²SCAN+rVV10 relaxation in VASP, 6 runs (96 to 103 atoms): 192 to 557 s each on 16 vCPUs (AMD EPYC, Intel Xeon).", "r²SCAN response to a field in VASP, 4 runs (96 to 101 atoms): 1,399 to 1,767 s each on 16 vCPUs (AMD EPYC).", "r²SCAN+rVV10 force constants in VASP, 4 runs (96 to 101 atoms): 518 to 1,109 s each on 16 vCPUs (AMD EPYC, Intel Xeon).", "r²SCAN+rVV10 elastic constants in VASP, 6 runs (96 to 103 atoms): 605 to 988 s each on 16 vCPUs (AMD EPYC, Intel Xeon).", "HSE06 levels in VASP, 4 runs (96 to 101 atoms): 96 to 189 s each on 16 vCPUs (AMD EPYC, Intel Xeon).", "r²SCAN optical spectrum in VASP, 4 runs (96 to 101 atoms): 605 to 997 s each on 16 vCPUs (AMD EPYC, Intel Xeon)."]}